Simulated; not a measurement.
{"material": "amorphous Ge₂₁Se₄₀Te₃₉", "family": "selector and phase-change alloys", "design": {"base": "Se", "second": "Te", "second_percent": 39, "third": "Ge", "third_percent": 21, "fourth": null, "fourth_percent": 0}, "nominal_atomic_percent": {"Ge": 21.0, "Se": 40.0, "Te": 39.0}, "method": "One cell of this glass, which learned potentials quenched from the melt and DFT then relaxed. One cell's values scatter about the glass's. The melts were cooled under a load, which was chosen to bring six trial glasses near their measured densities. So fast a quench leaves more disorder than a real glass has, and the composition may really crystallise or unmix. The cells were relaxed in r²SCAN+rVV10 at one k-point, without spin, first by VASP and then more tightly by our DFT code, which moved this cell's atoms by up to 1.25 Å. The density, the neighbours, the spectrum and HSE06's levels are our DFT code's, of the cells as it left them. The moduli, the formation energy and any dielectric constant are VASP's, of the cells as VASP had left them. A cell counts as relaxed if no force is over 0.15 eV/Å. A learned potential proposes how the ions follow a strain or a field, and directions in which it slides are pinned. That can leave one cell's modulus a fifth too high. The moduli are Voigt's averages, an upper bound. Neighbours are counted within 0.4 Å of the sum of their covalent radii but not across four-membered rings, and their means are over the atoms. The mean bond length averages each kind of bond's median. The formation energy is from the elements' crystals and molecules, whose runs had their own cutoff and k-meshes, with no correction. The electrons' responses are plain r²SCAN's. The spectrum is our DFT code's, of independent electrons on a 2×2×2 mesh, with the empty bands raised by HSE06's shift. Tauc's line is fitted where α is 100,000 to 400,000 per cm. The index is at 1550 nm, from that spectrum alone. The index leaves out the defects' absorption, below the Tauc gap or under 0.25 eV in r²SCAN. From that cut up to the foot of the range of Tauc's fit, or to 0.2 eV above the cut if that is higher, ε₂ is capped by a curve of Tauc's form, (1 − cut/E)², which is scaled to meet the spectrum there, so that ε₂ falls to zero with no step. That shape is a choice. The cut, and the share of ε₂ that the cap keeps, are the whole glass's. A nearly gapless cell's index can be a fifth from the others'. The gap between a cell's HSE06 levels is left out where its gap at Γ in r²SCAN+rVV10 is under 0.25 eV, as such a cell may have a lower state with spin.", "check_against_measurements": {"summary": "Against measurements on chalcogenide films and glasses, this method's mean error, and its root-mean-square error in a change, were: density 3% low and 4% (32 cases, and 1 with no value); Young's modulus 14% low and 20% (32 cases); index 7% high and 11% (18 cases); dielectric constant κ 4% high and 24% (8 cases, and 2 with no value); Tauc gap 22% low and 29% (27 cases). Over amorphous materials of all sorts, they were 1% high and 2% for 50 bond lengths, and 1% high and 13% for 53 coordination numbers. Between like materials the Tauc gap did no better than predicting no change. There were too few cases to judge dielectric constant κ. No formation energy or thermal conductivity was compared. The check didn't have the cap on the spectrum, or our DFT code's relaxation, spectra and levels, so the errors with those are untested.", "properties": {"density": {"bar": "met", "least_change_taken_as_resolved": "10%"}, "Young's modulus": {"bar": "missed, with an error in a change of 20%, against a bar of 13% and 44% for predicting no change", "least_change_taken_as_resolved": "22%"}, "refractive index": {"bar": "missed, with an error in a change of 11%, against a bar of 3.5% and 22% for predicting no change", "least_change_taken_as_resolved": "13%"}, "mean bond length": {"bar": "missed, with an error in a change of 2.7% among films, against a bar of 2% and 22% for predicting no change", "least_change_taken_as_resolved": "4%"}, "mean coordination number": {"bar": "missed, with an error in a change of 13% (15% among films), against a bar of 10% and 69% for predicting no change", "least_change_taken_as_resolved": "17%"}}, "failed": {"Tauc gap, between like materials": "an error in a change of 29%, against a bar of 9% and 24% for predicting no change"}}, "atoms_in_the_cell": {"Ge": 21, "Se": 40, "Te": 39}, "density_g_per_cm3": 4.858, "youngs_modulus_gpa": null, "mean_coordination": 2.46, "mean_bond_length_angstrom": 2.52, "formation_energy_ev_per_atom": -0.06, "refractive_index": 3.121, "tauc_gap_ev": 1.075, "bulk_modulus_gpa": null, "shear_modulus_gpa": null, "hse06_gap_between_levels_at_gamma_ev": null, "failures": ["It gave no response to a field. As VASP had left it, its gap in r²SCAN is under 0.25 eV, which is too narrow for a finite field."], "structure_from_the_learned_potential": {"cubic_cell_side_angstrom": 14.942, "positions_angstrom": {"Ge": [[0.331, 3.609, 9.675], [2.657, 7.271, 11.948], [3.66, 4.593, 8.836], [1.733, 2.962, 6.252], [4.273, 13.04, 10.75], [4.091, 14.036, 14.183], [3.7, 11.88, 7.325], [10.525, 3.83, 6.555], [10.225, 4.092, 12.638], [14.796, 7.169, 10.149], [14.474, 12.402, 2.161], [9.097, 7.725, 12.443], [2.608, 9.319, 5.166], [4.617, 6.192, 1.824], [2.897, 8.08, 0.067], [14.71, 10.021, 0.171], [13.345, 2.025, 4.968], [5.649, 3.898, 3.659], [13.026, 8.371, 12.29], [9.643, 5.823, 9.45], [5.353, 2.069, 6.729]], "Se": [[3.076, 9.44, 13.162], [3.473, 4.842, 3.401], [0.763, 1.86, 8.099], [9.0, 8.02, 10.079], [12.866, 3.81, 6.388], [3.499, 1.895, 1.367], [0.611, 7.87, 0.768], [4.644, 2.415, 8.946], [2.795, 14.621, 1.182], [11.422, 5.065, 10.845], [14.176, 7.962, 6.445], [14.137, 10.375, 12.873], [4.509, 7.901, 5.521], [3.047, 13.661, 8.765], [12.901, 8.619, 9.949], [2.317, 4.306, 10.802], [6.528, 3.976, 5.886], [6.836, 5.517, 2.324], [7.599, 9.393, 13.237], [0.486, 2.911, 4.196], [12.926, 10.661, 1.641], [11.125, 8.093, 13.673], [0.001, 11.902, 4.424], [2.536, 5.125, 6.821], [3.621, 5.82, 14.621], [2.661, 13.048, 12.524], [1.855, 10.416, 7.138], [14.575, 6.551, 12.453], [10.555, 6.141, 7.282], [1.951, 8.134, 9.769], [4.831, 10.772, 10.621], [14.192, 5.435, 8.653], [10.612, 13.994, 14.919], [1.274, 11.795, 0.641], [13.441, 14.858, 6.025], [3.494, 1.652, 5.306], [13.94, 14.726, 1.943], [5.073, 6.555, 11.642], [3.434, 10.955, 3.58], [4.371, 8.55, 1.883]], "Te": [[12.291, 9.783, 6.292], [8.938, 0.987, 14.717], [7.903, 14.797, 4.562], [6.606, 14.732, 6.991], [10.492, 14.027, 5.262], [4.93, 1.313, 13.161], [10.959, 12.217, 9.021], [0.563, 7.929, 4.293], [8.084, 5.459, 13.222], [0.774, 0.551, 11.926], [12.055, 3.935, 14.52], [3.941, 13.041, 4.951], [13.039, 14.615, 14.454], [8.542, 8.698, 2.028], [12.488, 7.069, 2.327], [9.806, 3.835, 3.966], [9.15, 11.416, 12.853], [14.629, 13.353, 10.37], [0.97, 14.075, 5.237], [9.626, 2.209, 8.404], [6.758, 12.606, 2.015], [9.319, 1.671, 12.103], [9.617, 11.638, 6.419], [6.283, 9.732, 5.223], [5.865, 10.732, 8.211], [5.436, 11.862, 14.606], [8.154, 8.102, 6.405], [11.473, 1.807, 3.126], [13.517, 11.898, 7.687], [13.754, 2.424, 11.403], [7.72, 4.075, 9.209], [10.556, 5.496, 1.256], [5.838, 1.583, 2.415], [12.09, 13.65, 11.31], [10.104, 7.855, 4.115], [8.333, 12.352, 10.443], [5.402, 6.547, 9.162], [9.194, 11.373, 1.729], [6.296, 14.683, 11.277]]}}, "structure_relaxed_by_dft": {"cubic_cell_side_angstrom": 14.891, "positions_angstrom": {"Ge": [[0.346, 3.638, 9.627], [2.77, 7.178, 12.002], [3.736, 4.424, 8.861], [1.768, 2.828, 6.248], [4.526, 13.126, 10.776], [4.211, 13.943, 14.224], [3.564, 11.883, 7.345], [10.764, 4.025, 6.391], [10.388, 4.092, 12.615], [0.005, 7.193, 10.105], [14.41, 12.469, 2.2], [9.142, 7.698, 12.365], [2.163, 9.377, 5.417], [4.633, 6.014, 1.802], [2.926, 8.023, 0.146], [14.757, 10.013, 0.283], [13.357, 2.202, 4.77], [5.696, 3.707, 3.692], [13.071, 8.413, 12.21], [9.675, 5.712, 9.416], [5.378, 1.873, 6.816]], "Se": [[3.25, 9.384, 13.213], [3.547, 4.67, 3.428], [0.63, 1.848, 8.063], [8.959, 7.904, 9.999], [13.034, 4.233, 5.877], [3.728, 1.931, 1.254], [0.661, 7.891, 0.96], [4.663, 2.239, 9.027], [2.75, 14.727, 1.073], [11.528, 5.171, 10.83], [13.518, 8.32, 6.7], [14.364, 10.301, 12.877], [3.924, 7.792, 5.64], [3.321, 13.757, 8.78], [13.084, 8.761, 9.872], [2.338, 4.247, 10.802], [6.559, 3.8, 5.931], [6.853, 5.242, 2.24], [7.542, 9.288, 13.138], [0.684, 2.775, 4.087], [12.894, 10.717, 1.606], [11.123, 8.381, 13.543], [14.603, 11.97, 4.504], [2.655, 4.949, 6.809], [3.482, 5.711, 14.615], [2.864, 12.959, 12.476], [1.576, 10.587, 7.371], [14.516, 6.529, 12.389], [10.516, 6.241, 7.242], [2.152, 8.079, 9.801], [5.48, 10.941, 10.609], [14.246, 5.505, 8.567], [10.631, 13.81, 0.048], [1.328, 11.816, 0.775], [13.012, 0.21, 5.944], [3.514, 1.44, 5.4], [13.953, 14.79, 1.845], [5.124, 6.344, 11.69], [3.159, 10.825, 3.752], [4.478, 8.38, 1.92]], "Te": [[11.464, 10.057, 6.108], [9.036, 0.932, 14.664], [8.322, 1.006, 4.879], [6.83, 14.592, 6.84], [9.726, 13.598, 4.061], [5.144, 1.295, 13.286], [10.733, 13.218, 9.264], [0.119, 7.916, 4.715], [8.221, 5.394, 13.183], [0.722, 0.488, 11.884], [12.182, 4.034, 14.536], [3.585, 13.014, 4.961], [13.025, 14.422, 14.338], [8.356, 8.506, 1.989], [12.373, 7.182, 2.549], [9.792, 3.902, 3.8], [8.831, 11.437, 12.728], [14.669, 13.327, 10.284], [0.573, 14.1, 5.513], [10.226, 2.277, 8.24], [7.092, 12.657, 2.076], [9.544, 1.651, 12.089], [8.83, 11.669, 5.756], [5.874, 9.405, 5.066], [5.709, 10.451, 7.792], [5.409, 11.75, 0.035], [7.712, 7.738, 6.282], [11.532, 1.979, 2.868], [12.614, 12.15, 7.521], [13.701, 2.429, 11.347], [7.977, 3.762, 9.123], [10.597, 5.71, 1.114], [5.947, 1.315, 2.654], [12.293, 12.57, 11.5], [9.882, 7.716, 4.188], [8.045, 11.712, 10.033], [5.588, 6.252, 9.224], [9.254, 11.048, 1.476], [6.486, 14.711, 11.358]]}}, "structure_as_vasp_had_left_it": {"cubic_cell_side_angstrom": 14.897, "positions_angstrom": {"Ge": [[0.352, 3.634, 9.632], [2.728, 7.231, 11.976], [3.707, 4.494, 8.85], [1.784, 2.93, 6.226], [4.436, 13.069, 10.76], [4.191, 13.973, 14.183], [3.594, 11.874, 7.367], [10.643, 3.97, 6.365], [10.326, 4.064, 12.683], [14.826, 7.151, 10.091], [14.419, 12.454, 2.154], [9.116, 7.649, 12.452], [2.323, 9.393, 5.285], [4.604, 6.184, 1.812], [2.9, 8.108, 0.081], [14.701, 9.989, 0.223], [13.371, 2.131, 4.808], [5.623, 3.9, 3.689], [13.02, 8.33, 12.234], [9.642, 5.694, 9.442], [5.397, 2.019, 6.757]], "Se": [[3.228, 9.454, 13.142], [3.455, 4.808, 3.379], [0.72, 1.876, 8.052], [8.967, 7.887, 10.076], [12.906, 4.184, 5.828], [3.54, 1.998, 1.224], [0.628, 7.855, 0.851], [4.621, 2.296, 8.968], [2.789, 14.701, 1.106], [11.477, 5.099, 10.866], [13.758, 8.154, 6.597], [14.257, 10.266, 12.838], [4.151, 7.894, 5.583], [3.146, 13.698, 8.822], [12.96, 8.665, 9.894], [2.332, 4.306, 10.808], [6.54, 3.956, 5.902], [6.822, 5.515, 2.376], [7.548, 9.275, 13.226], [0.639, 2.852, 4.094], [12.871, 10.711, 1.598], [11.119, 8.22, 13.644], [14.715, 12.003, 4.463], [2.616, 5.07, 6.812], [3.567, 5.812, 14.586], [2.787, 12.981, 12.485], [1.642, 10.531, 7.256], [14.476, 6.451, 12.366], [10.48, 6.199, 7.242], [2.053, 8.099, 9.774], [5.345, 10.89, 10.613], [14.199, 5.452, 8.554], [10.644, 13.775, 14.858], [1.298, 11.774, 0.7], [13.278, 0.178, 6.091], [3.542, 1.59, 5.318], [13.966, 14.773, 1.745], [5.105, 6.426, 11.668], [3.306, 10.934, 3.682], [4.383, 8.541, 1.904]], "Te": [[11.692, 9.903, 6.129], [8.997, 0.856, 14.628], [7.905, 0.075, 4.428], [6.756, 14.712, 6.938], [10.425, 13.955, 5.039], [5.079, 1.308, 13.156], [10.652, 12.966, 8.979], [0.294, 7.908, 4.542], [8.17, 5.366, 13.288], [0.738, 0.501, 11.873], [12.137, 3.994, 14.598], [3.772, 13.051, 5.009], [13.017, 14.465, 14.205], [8.494, 8.62, 1.959], [12.518, 7.046, 2.633], [9.627, 3.518, 3.786], [8.925, 11.393, 12.882], [14.678, 13.302, 10.293], [0.813, 14.118, 5.411], [10.021, 2.221, 8.151], [6.849, 12.641, 2.17], [9.493, 1.645, 12.073], [9.184, 11.703, 6.163], [6.012, 9.605, 5.04], [5.78, 10.571, 7.922], [5.363, 11.758, 14.843], [7.777, 7.894, 6.311], [11.551, 1.705, 2.929], [12.908, 11.901, 7.645], [13.696, 2.413, 11.32], [7.846, 3.836, 9.104], [10.646, 5.537, 1.435], [5.837, 1.616, 2.398], [12.195, 12.874, 11.437], [9.824, 7.737, 4.234], [8.292, 11.663, 10.159], [5.57, 6.317, 9.206], [9.207, 11.258, 1.728], [6.431, 14.646, 11.321]]}}, "notes_on_the_results": {"why_null": "Values of hse06_gap_between_levels_at_gamma_ev that aren't known to be sound are left out. Values of youngs_modulus_gpa, bulk_modulus_gpa and shear_modulus_gpa that aren't known to be sound are left out."}, "run_times": ["melt and quench on a learned NEP in LAMMPS, and an anneal on PET-MAD-S 1.6, 6 runs (100 atoms): 1,373 to 1,535 s each on 4 vCPUs (AMD EPYC).", "r²SCAN+rVV10 relaxation in our DFT code, 6 runs (100 atoms): 90 to 580 s each on 8 vCPUs (AMD EPYC, Intel Xeon).", "r²SCAN optical spectrum and HSE06 levels in our DFT code, 6 runs (100 atoms): 124 to 232 s each on 16 vCPUs (AMD EPYC, Intel Xeon)."]}